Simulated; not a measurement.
{"property": "capture of carriers at a defect's level", "host": "α-Al₂O₃", "formula": "Al2O3", "space_group": "R-3c", "defect": "C on a site of O next to an interstitial H", "symbol": "C_O–H_i", "level": "(+2/+1)", "series": ["Capture at the levels of C_O–H_i in α-Al₂O₃", "Capture at the (+2/+1) level of C_O in α-Al₂O₃, alone and with a neighbouring defect", "Capture at the (+2/+1) level of H_i in α-Al₂O₃, alone and with a neighbouring defect"], "method": "Every value is calculated by DFT, and not measured, in our plane-wave PAW DFT code. Each is under its method's name: the screened hybrid HSE06; DD-r²SCAN, which is r²SCAN with a share of 1/ε∞ = 0.322 of unscreened exact exchange; the middle-range hybrid HISS; or plain r²SCAN, whose gap is too narrow. The cell has 190 sites, on r²SCAN's lattice, with one mean-value k-point and smooth cutoffs centred on 510 eV (HSE06 and HISS) and 540 eV (DD-r²SCAN and r²SCAN). Each charge's start came from a search of many sites, shapes and spins in r²SCAN and HSE06, on an earlier build, or from further HSE06 relaxations that bettered it. HSE06 relaxed those starts. To find two states that a downhill path joins, one charge's structure is then given the other charge and relaxed. Each method relaxed both states at those spins, and followed each along the line through the minima, with closed shells kept unpolarised. Lower electronic states were searched for at both minima's structures, and not at the other points. The points take a looser SCF tolerance than the default, which moved a test's energy by under 0.2 meV. Where the carrier leaves its orbital on the defect, the difference of the two curves is extended as a straight line. Levels have Kumagai and Oba's correction (Phys. Rev. B 89, 195205), and count from that method's own band edges. The ions beyond the cell are added, as a second vibration that a point charge displaces, to the relaxation energies, Huang–Rhys factors, light, barriers and cross-sections. Cross-sections follow Alkauskas, Yan and Van de Walle (Phys. Rev. B 90, 075202), on each method's anharmonic curves. All take HSE06's electron–phonon coupling with the bands within 26 meV of the edge, uncorrected for the cell's charge, and a point charge's Sommerfeld factor at HSE06's harmonic mean mass. That analysis is by our own code. There is no spin–orbit coupling, dispersion term, vibrational entropy or narrowing of the gap by vibrations.", "lab_check": {"result": "This kind missed most of the marks that were set before it was compared with measurements. Only its levels passed. The figures are HSE06's, mostly for Si, Ge and GaN, and no gate oxide or silicon nitride was checked.", "levels": "Passed in HSE06 and DD-r²SCAN, and missed in the other two. 55 of 57 were found, and missed by 0.13 eV on average (10% of the gap), and by up to 0.67. DD-r²SCAN's missed by 0.13, HISS's by 0.18 and r²SCAN's by 0.28. Differences within a host missed by 0.14 eV, which is 90% of their mean size, though those over 0.2 eV had the right sign in 93% of pairs. The only three in oxides (Ga₂O₃ and ZnO) were all about 0.4 eV too shallow (34 to 71% of their depth). HSE06's gaps of GaN and AlN are 8% too narrow, and the other hybrids' 5 to 16% too wide. Oxides' gaps may be further off.", "relaxation_energies": "Missed. 20 were too large by 0.17 eV on average (53% of the measured mean), as an offset and not a factor, and the other hybrids' were larger still. In GaN about 0.07 eV of that comes from how the measured ones are defined. Changes within a host were good to 28%, and those over 0.1 eV had the right sign in 96% of pairs. Ten phonon energies were 37% too low, largely as they leave out the ions beyond the cell.", "light": "Missed. All 16 energies were too low, by 0.45 eV on average (17%; DD-r²SCAN's missed by 12% and HISS's by 11%) and by up to 1.3 in ZnO, though changes over 0.2 eV within a host all had the right sign. Ten widths in GaN were within 11% on average, but their order was unreliable.", "cross_sections": "Missed badly. 30 of 44 got a value. The 16 that release under three times their relaxation energy were off by a median factor of 10, and by up to 10⁵. The other 14 were off by a median factor of about 6,000, and by up to 10¹⁰ or more, nearly all too low, as were all 7 at attractive centres.", "barriers": "Missed. The cross-sections' own had a value for only 11, which missed by 0.02 eV on average, or as much as their size. Of the 16 classical barriers on the curves, 8 were under 0.1 eV, and the rest were 0.12 to 2.3 eV. So a high barrier or a small cross-section here doesn't show that the real capture is slow."}, "known_error": "A random sample, of 69 levels of 25 defects, was repeated in HSE06 in a cell about twice as large, at one k-point. In gaps over 2 eV the levels moved by 0.3% of the gap on average, the relaxation energies by 1.5% of their mean and the barriers by 5% of theirs. In narrower gaps those were 1.3%, 7% and 27%, the last mostly in a few cases. Cross-sections typically moved under twofold, but at worst by over 10⁵ (in Ge). By the later, fuller set of those repeats, about one in nine distances between the minima, and one in seven Huang–Rhys factors, moved by 10% or more. Searching 26 crossings in all coordinates changed their barriers by about 20% of their mean, and lowered 5 by over 0.1 eV. In a small cell, VASP's HSE06 repeated 172 sums of the two relaxation energies to 0.3% of their mean in the wider gaps, and to 0.5% in the narrower. In one more it ended in another electronic state, and was 55% higher. A barrier that rests on an extended curve is rough. Searching 61 defects again, with three times the random moves, found a lower state at 7 of their 183 stable charges (4%).", "definitions": "Q is the mass-weighted distance along the straight line from the higher charge's minimum (x = 0) to the lower's (x = 1). A charge's relaxation energy is its energy at the other's structure above its own minimum. Its phonon energy is from the cell's curvature along Q about that minimum, and its Huang–Rhys factor counts the phonons in its relaxation. A barrier on the curves is the least classical energy at which the two states meet, with the carrier at its band's edge. Tunnelling or a crossing off the line can make a real activation energy far lower, and a repulsive centre's field adds to it. Marcus's is (released − λ)²/4λ, for the mean relaxation energy λ, where the two are within twofold. A capture is inverted if it releases more than the final charge's relaxation energy. Light's energies are vertical ones, between the level and that band's edge. They're given where they lie in the gap and both charges keep the carrier on the defect, and don't show that it glows. A width is at half height, for a Gaussian. It takes one vibration along the line for all those in the cell, and so is narrower than they would give wherever soft and stiff ones both take part. A cross-section is for direct capture by many phonons alone, into one final structure, and is the coefficient over √(3kT/m), with the density-of-states mass. It leaves out capture through excited or hydrogen-like states, other vibrations, Auger capture and light, so a real one can be far larger. The carrier is taken to be in its band, though many oxides trap holes by themselves. A host's atom between the sites, with an empty site beside it, has sometimes just swung aside by about 1 Å, with its bonds whole. A small v is a vacancy.", "notes_with_values_in_HSE06_unless_they_name_another_method": ["Some of these results are doubtful; see the notes after them."], "band_gap_eV": {"HSE06": 8.11, "DD-r²SCAN": 10.15, "HISS": 9.45, "r²SCAN": 7.15}, "level_above_valence_band_eV": {"HSE06": 1.89, "DD-r²SCAN": 3.01, "HISS": 2.53, "r²SCAN": 1.14}, "distance_between_the_minima_u½Å": {"HSE06": 1.82, "DD-r²SCAN": 1.86, "HISS": 1.86, "r²SCAN": 1.81}, "longest_move_of_an_atom_Å": {"HSE06": 0.46, "DD-r²SCAN": 0.47, "HISS": 0.47, "r²SCAN": 0.45}, "part_of_each_relaxation_energy_from_ions_beyond_the_cell_eV": 0.39, "states": [{"charge": 2, "net_spin_μB": 1, "structure_in_HSE06": "One H lies between the sites, with 1 C at 1.08 Å, 3 O at 1.70 to 2.00 Å and 1 Al at 1.81 Å. One C lies 0.77 Å from a 4-fold site of O, with 1 H at 1.08 Å, 1 O at 1.45 Å and 3 Al at 2.03 to 2.19 Å. Those two atoms are 1.08 Å apart. Of the host's other atoms, these have drawn apart: O–Al from 1.97 to 2.73 Å.", "relaxation_energy_eV": {"HSE06": 1.68, "DD-r²SCAN": 1.87, "HISS": 1.86, "r²SCAN": 1.53}, "phonon_energy_meV": {"HSE06": 62, "DD-r²SCAN": 64, "HISS": 64, "r²SCAN": 62}, "Huang_Rhys_factor": {"HSE06": 24.0, "DD-r²SCAN": 27.0, "HISS": 27.0, "r²SCAN": 22.0}}, {"charge": 1, "net_spin_μB": 0, "structure_in_HSE06": "One H lies between the sites, with 1 C at 1.08 Å, 4 O at 1.87 to 2.19 Å and 2 Al at 1.89 to 1.90 Å. One C lies 0.45 Å from a 4-fold site of O, with 1 H at 1.08 Å, 1 O at 1.63 Å and 4 Al at 1.99 to 2.24 Å. Those two atoms are 1.08 Å apart. Of the host's other atoms, these have drawn apart: O–Al from 1.97 to 2.81 Å.", "relaxation_energy_eV": {"HSE06": 2.01, "DD-r²SCAN": 2.15, "HISS": 2.14, "r²SCAN": 1.99}, "phonon_energy_meV": {"HSE06": 67, "DD-r²SCAN": 69, "HISS": 69, "r²SCAN": 66}, "Huang_Rhys_factor": {"HSE06": 28.0, "DD-r²SCAN": 29.0, "HISS": 29.0, "r²SCAN": 28.0}}], "electron_capture": {"reaction": "C_O–H_i(+2) + e⁻ → C_O–H_i(+1)", "centre": "attractive", "energy_released_eV": {"HSE06": 6.22, "DD-r²SCAN": 7.14, "HISS": 6.91, "r²SCAN": 6.01}, "barrier_on_the_curves_eV": {"HSE06": "over 2.5", "DD-r²SCAN": "over 2.5", "HISS": "over 2.5"}, "Marcus's_barrier_eV": {"HSE06": "over 2.5", "DD-r²SCAN": "over 2.5", "HISS": "over 2.5", "r²SCAN": "over 2.5"}, "emitted_light_eV": {"HSE06": 4.21, "DD-r²SCAN": 4.98, "HISS": 4.77, "r²SCAN": 4.02}, "its_width_at_0_K_eV": {"HSE06": 0.9, "DD-r²SCAN": 0.92, "HISS": 0.92, "r²SCAN": 0.9}, "absorbed_light_that_frees_the_carrier_eV": {"HSE06": 7.9, "DD-r²SCAN": 9.0, "HISS": 8.77}, "doubts_on_the_cross_section": "In HSE06 the capture releases over three times its relaxation energy, where one vibration gives far too little, and other routes usually take over. An attractive centre often captures much faster through its hydrogen-like states.", "direct_multiphonon_cross_section_at_300_K_cm²": {"HSE06": "under 1e-24", "DD-r²SCAN": "under 1e-24", "HISS": "under 1e-24", "r²SCAN": "under 1e-24"}, "in_HSE06": {"coupling_eV_per_u½Å": 0.022, "coupling_taken_at": "C_O–H_i(+1)", "Sommerfeld_factor_at_300_K": 20.0}}, "hole_capture": {"reaction": "C_O–H_i(+1) + h⁺ → C_O–H_i(+2)", "centre": "repulsive", "energy_released_eV": {"HSE06": 1.89, "DD-r²SCAN": 3.01, "HISS": 2.53, "r²SCAN": 1.14}, "barrier_on_the_curves_eV": {"HSE06": 0.01, "HISS": 0.09, "r²SCAN": 0.04}, "Marcus's_barrier_eV": {"HSE06": 0.0, "DD-r²SCAN": 0.13, "HISS": 0.04, "r²SCAN": 0.05}, "emitted_light_eV": {"HSE06": 0.22, "DD-r²SCAN": 1.15, "HISS": 0.68}, "its_width_at_0_K_eV": {"DD-r²SCAN": 0.78}, "absorbed_light_that_frees_the_carrier_eV": {"HSE06": 3.9, "DD-r²SCAN": 5.17, "HISS": 4.68, "r²SCAN": 3.13}, "direct_multiphonon_cross_section_at_300_K_cm²": {"HSE06": 2.7e-18, "DD-r²SCAN": 2.9e-20, "HISS": 6.1e-19, "r²SCAN": 1.3e-18}, "its_range_among_the_hybrids_in_decades": 2.0, "in_HSE06": {"coupling_eV_per_u½Å": 0.018, "coupling_taken_at": "C_O–H_i(+2)", "Sommerfeld_factor_at_300_K": 0.0013, "coefficient_at_300_K_cm³_per_s": 2.2e-11, "cross_section_cm²": {"150 K": 3.7e-19, "450 K": 6.5e-18}, "its_activation_energy_near_300_K_eV": 0.06}}, "agreement_between_methods": {"the_level_lies": {"in the gap's lower half": "HSE06, DD-r²SCAN, HISS and r²SCAN"}, "the_lower_barrier_on_the_curves_is": {"the hole's": "HSE06, DD-r²SCAN, HISS and r²SCAN"}, "the_electron's_capture_is": {"inverted": "HSE06, DD-r²SCAN, HISS and r²SCAN"}, "the_hole's_capture_is": {"inverted": "HSE06, DD-r²SCAN and HISS", "not inverted": "r²SCAN"}, "range_of_λ_among_the_hybrids_as_percent_of_its_mean": 9}, "atoms_in_HSE06": {"orbital_that_takes_the_carrier": "By Löwdin's projections at x = 0.5 and one k-point, which can make like atoms differ, it has 57% on C1 (mostly p) and 7% on O3 (mostly p), and 0% on the half of the atoms that is furthest from the defect.", "bonds_and_near_distances_that_change_most_Å_from_+2_to_+1": ["Al3–H1 2.317 → 1.887", "Al4–C1 2.626 → 2.239", "O1–C1 1.449 → 1.630", "Al1–C1 2.141 → 1.990", "Al1–H1 1.814 → 1.902", "Al3–C1 2.187 → 2.108"], "columns": "atom | place at x = 0, in Å from the defect's middle | move to x = 1, in Å | moments at x = 0 and 1, in μB | Bader charges likewise", "nearest_atoms": ["H1 | -0.13 0.53 -0.01 | -0.36 -0.27 0.12 | 0.03 0.00 | 0.13 0.05", "C1 | 0.13 -0.53 0.01 | -0.10 -0.14 0.27 | 0.51 0.00 | -0.55 -1.19", "O1 | 1.02 -0.67 -1.13 | -0.02 0.02 0.10 | 0.07 0.00 | -1.43 -1.42", "O2 | -0.39 2.08 0.66 | -0.01 -0.03 -0.02 | 0.00 0.00 | -1.70 -1.71", "Al1 | 0.64 0.79 1.62 | 0.01 -0.07 -0.05 | 0.06 0.00 | 2.57 2.56", "O3 | -1.23 0.55 -1.65 | -0.02 0.01 -0.02 | 0.08 0.00 | -1.67 -1.72", "Al2 | 0.39 -2.39 -0.75 | -0.04 0.03 0.00 | 0.02 0.00 | 2.58 2.58", "Al3 | -2.01 -0.78 -0.37 | 0.04 -0.02 0.00 | 0.05 0.00 | 2.56 2.56", "O4 | -1.20 -2.07 -1.61 | -0.02 -0.01 -0.04 | 0.02 0.00 | -1.72 -1.73", "Al4 | 0.60 -2.19 1.99 | 0.00 0.10 -0.07 | 0.02 0.00 | 2.58 2.58"]}, "curves_in_HSE06": {"columns": "x | Q in u½Å | the cell's energy in eV above its own minimum, of C_O–H_i(+2) | of C_O–H_i(+1). Brackets mark a point that the curve leaves out, as one charge's electrons are changing their state there or before it, and a dash one that wasn't obtained.", "points": ["-1.22 | -2.23 | 2.609 | 7.908", "-0.91 | -1.66 | 1.412 | 5.840", "-0.61 | -1.12 | 0.614 | 4.145", "-0.31 | -0.57 | 0.155 | 2.759", "0.00 | 0.00 | 0.000 | 1.615", "0.25 | 0.46 | 0.090 | 0.922", "0.50 | 0.91 | 0.347 | 0.419", "0.75 | 1.37 | 0.751 | 0.108", "1.00 | 1.82 | 1.281 | 0.000", "1.56 | 2.84 | (2.842) | 0.621", "1.83 | 3.33 | – | 1.425", "2.09 | 3.80 | – | 2.629"]}, "host_crystal": {"primitive_cell_Å": ["-4.7596 0.0000 0.0000", "2.3798 -4.1219 0.0000", "-2.3798 1.3740 4.3321"], "supercell_matrix": [[-2, -3, -1], [0, 2, -1], [3, 0, -1]], "nearest_image_Å": 12.7, "means_over_directions_in_r²SCAN": {"optical_permittivity": 3.1, "static_permittivity": 10.1, "mean_longitudinal_optical_phonon_meV": 108}, "masses_of_one_band_and_valley_in_HSE06": {"electron": {"density_of_states": 0.38, "harmonic_mean": 0.38}, "hole": {"density_of_states": 2.1, "harmonic_mean": 0.9}}}, "notes_on_the_results": {"notes_with_values_in_HSE06_unless_they_name_another_method": ["This C_O–H_i(+2) lies 0.03 eV above the lowest that was found at that charge. The level between the two charges' lowest states is at 1.93 eV from the valence band's edge.", "C_O–H_i(+2) is never the lowest charge (a negative U), by at least 0.42 eV: +3 and +1 are equal at 2.34 eV from the valence band's edge.", "When the lowest C_O–H_i(+2) was given an electron, it relaxed to a state 0.45 eV above the lowest C_O–H_i(+1)."]}, "run_times": ["HSE06 relaxation and search for lower electronic states in our DFT code, 4 runs (191 atoms): 19 to 27 s each on one H100.", "HSE06 in our DFT code: both charges' relaxations, the points of both curves, and the searches for lower electronic states (191 atoms): 171 s on one H100.", "HSE06 relaxation of the perfect supercell, and band edges in the primitive cell, in our DFT code (190 atoms): 22 s on one H200.", "HSE06 electron–phonon couplings with the band edges in our DFT code (191 atoms): 101 s on one H100.", "DD-r²SCAN in our DFT code: both charges' relaxations, the points of both curves, and the searches for lower electronic states (191 atoms): 180 s on one H100.", "DD-r²SCAN relaxation of the perfect supercell, and band edges in the primitive cell, in our DFT code (190 atoms): 14 s on one H200.", "HISS in our DFT code: both charges' relaxations, the points of both curves, and the searches for lower electronic states (191 atoms): 207 s on one H100.", "HISS relaxation of the perfect supercell, and band edges in the primitive cell, in our DFT code (190 atoms): 28 s on one H200.", "r²SCAN in our DFT code: both charges' relaxations, the points of both curves, and the searches for lower electronic states (191 atoms): 640 s on 32 vCPUs (AMD EPYC 9755).", "r²SCAN relaxation of the perfect supercell, and band edges in the primitive cell, in our DFT code (190 atoms): 12 s on 32 vCPUs (AMD EPYC)."]}